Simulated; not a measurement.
{"material": "amorphous SiO₂/largely crystalline HfO₂ with an oxide layer of 75% Y and 25% Mg", "family": "dipole layers between amorphous silica and largely crystalline hafnia", "design": {"dopant": "Mg", "codopant": "Y", "share": 75}, "added_cations_1e14_per_cm2": {"Mg": 1.81, "Y": 5.44}, "method": "Learned potentials made this structure. NEP89 quenched the two films, and PET-MAD relaxed them, and then, with every mass set to 25 u, melted the middle of the stack at 5000 K, held it at 3200 K for 4.5 ps, cooled it to 1400 K in 9 ps and then to 100 K, and relaxed it. r²SCAN at 500 eV (PAW, Γ point, dipole correction) then relaxed it for up to 12 steps, towards 0.12 eV/Å. Atoms tagged 0 stayed where the potentials put them, and those tagged 2 moved as one body. The undoped stacks' and crystalline oxides' values were calculated beforehand in the DFT code, with the same PAW files. A threshold shift is the vacuum step of a blank, which is the same stack with a layer of HfO₂, less this stack's.", "check_against_measurements": "This method missed its check: for six elements, differences between mean shifts were 0.32 V off, where 0.25 was allowed and predicting no change gives 0.44. That supports a large change's direction, and not its size. The other quantities are unchecked. Measured with Y alone, in other stacks: −0.14 V for 0.1 nm of its oxide, and −0.22 V for 0.7 nm (Zheng et al., IEEE Transactions on Electron Devices, 2022).", "limits": "There is no silicon channel, gate metal or fixed charge, and the layer was put at the interface by hand. The potentials have no explicit long-range electrostatics. PET-MAD's energies favour large dipoles more than r²SCAN's do, so it probably exaggerates differences between layers. The slab's free faces can set its gap. The melt's height is fixed by an assumed volume for each oxide, which the added thickness mostly repeats.", "note": "This is one small glass. Its step scatters from glass to glass by 0.6 to 1.2 V, depending on the layer, so only the mean of many is a prediction. A state's shares are as the DFT code divides it among the atoms, and another division would give other shares.", "zero_of_the_shifts": "The blank only adds HfO₂ to HfO₂, which should shift nothing, yet its vacuum step lies 0.26 ± 0.05 V from that of the stack with no layer, for an unknown cause. So the zero of these shifts is unsure by about that much, and those from the blank were mostly more negative than the measured ones.", "threshold_shift_of_all_cells_V": {"mean": -0.417, "standard_error": 0.074, "cells": 127, "mean_from_the_stack_with_no_layer": -0.151}, "r2SCAN": {"vacuum_step_hafnia_less_silica_eV": -0.189, "slab_gap_eV": 4.049, "highest_filled_state_shares": {"Si": 0.01, "O": 0.95, "Hf": 0.02, "Mg": 0.0, "Y": 0.01}, "lowest_empty_state_shares": {"Si": 0.2, "O": 0.63, "Hf": 0.01, "Mg": 0.04, "Y": 0.11}, "threshold_shift_V": -1.337, "largest_force_left_eV_per_angstrom": 0.111, "dopants": {"Mg": {"effective_coordination_number": 3.21, "oxygen_bond_angstrom": 1.955, "share_of_its_oxygens_on_Si": 1.0, "share_of_its_oxygens_on_Hf": 0.14}, "Y": {"effective_coordination_number": 4.71, "oxygen_bond_angstrom": 2.244, "share_of_its_oxygens_on_Si": 0.5, "share_of_its_oxygens_on_Hf": 0.58}}, "Si_O_Si_bridges": 41, "oxygens_on_one_Si": 14, "O_O_bonds": 0}, "structure_from_the_learned_potentials": {"cell_angstrom": [10.5, 10.5, 29.0], "elements": "Si Si O O Si O Si O Si Si O O O O O O Si O O Si O O Si O O O O O Si O O O O Si O O Si Si O O Si O Si Si O O Si Si O O O O O O Si O O O O O O O Si O O Si O Si Si O O Si O O O Hf Hf O Hf Hf O Hf Hf O O O O O O Hf O O O O O O O O O Hf Hf O O O Hf Hf O O O Hf O O O O Hf O Hf O O Hf Hf O Hf Hf Hf Hf O O O O O Hf O Hf O O O O O Hf O O O Hf Mg O Mg O O Y Y Y O O O O Y O Y Y O O O", "tags": "1010111100011110001000011011000000011001111000111010100111000110000100011122122211121221221112212221211211121222212111221211212111222211212111221111111111111111111", "positions_angstrom": [[1.205, 3.888, 13.736], [3.743, 7.962, 6.189], [7.312, 8.17, 12.136], [6.683, 7.696, 8.084], [9.979, 6.384, 13.525], [1.127, 7.686, 9.61], [7.64, 9.438, 11.178], [2.648, 5.579, 9.268], [7.82, 4.75, 7.242], [2.595, 2.684, 7.519], [5.491, 1.182, 6.356], [2.527, 1.124, 12.847], [5.892, 5.883, 12.747], [1.945, 6.752, 15.791], [6.491, 9.703, 10.043], [7.615, 5.301, 8.761], [2.109, 6.927, 8.499], [10.08, 1.79, 8.355], [5.96, 6.74, 10.437], [6.416, 6.373, 8.969], [4.412, 10.348, 8.318], [3.906, 3.559, 7.838], [4.159, 0.345, 6.781], [7.523, 0.258, 12.135], [6.141, 7.775, 14.532], [9.396, 4.462, 7.079], [5.504, 0.258, 14.122], [4.479, 0.9, 10.704], [6.806, 7.455, 6.472], [1.114, 6.364, 7.367], [6.284, 1.548, 8.852], [2.072, 2.208, 8.955], [2.573, 7.153, 5.337], [4.028, 4.717, 8.959], [5.128, 5.672, 8.306], [10.493, 6.406, 12.036], [10.348, 8.808, 9.427], [6.64, 1.864, 7.287], [7.368, 5.939, 6.217], [2.073, 4.223, 12.391], [0.89, 1.218, 12.602], [10.475, 4.933, 14.204], [6.647, 1.126, 13.223], [9.496, 8.738, 6.544], [3.752, 9.564, 5.889], [1.523, 3.654, 6.845], [1.322, 8.128, 15.251], [0.745, 1.292, 9.411], [4.541, 4.491, 10.553], [0.493, 5.216, 5.149], [8.316, 6.435, 13.84], [6.892, 3.44, 7.01], [0.333, 2.515, 13.444], [9.544, 8.254, 8.106], [1.056, 6.641, 5.775], [9.144, 9.129, 10.508], [0.738, 10.166, 9.217], [0.615, 1.541, 11.0], [3.296, 7.754, 7.754], [2.926, 1.389, 6.628], [8.011, 1.134, 6.889], [0.131, 10.486, 13.254], [4.917, 6.008, 11.446], [10.473, 7.84, 5.592], [5.292, 7.533, 5.857], [9.605, 1.288, 6.861], [10.063, 10.273, 6.479], [5.408, 0.342, 9.541], [0.107, 3.94, 6.141], [7.954, 8.522, 6.002], [10.096, 2.412, 5.753], [6.896, 7.1, 13.281], [1.033, 9.431, 20.17], [6.402, 0.6, 18.184], [1.901, 4.058, 22.034], [8.62, 0.557, 23.416], [5.444, 2.526, 18.252], [4.619, 7.562, 21.84], [3.374, 0.559, 23.425], [6.034, 2.308, 22.315], [6.659, 7.444, 18.291], [0.246, 9.333, 18.301], [10.371, 2.164, 18.615], [9.871, 4.061, 21.829], [1.181, 2.315, 20.254], [9.87, 0.56, 21.833], [4.67, 2.312, 23.792], [4.494, 1.497, 16.624], [4.619, 0.563, 21.837], [0.787, 5.809, 22.315], [6.632, 4.2, 18.435], [0.026, 7.711, 14.32], [6.352, 2.307, 20.174], [9.868, 7.56, 21.83], [1.9, 7.561, 22.035], [1.502, 0.72, 18.176], [9.918, 2.312, 23.79], [7.478, 9.31, 23.839], [7.477, 5.805, 23.844], [6.417, 0.72, 16.051], [6.034, 9.309, 22.317], [1.355, 3.832, 18.144], [3.75, 5.746, 19.854], [2.227, 2.309, 23.851], [7.763, 7.487, 19.9], [7.618, 0.624, 19.748], [3.661, 2.147, 19.422], [2.228, 9.31, 23.85], [7.044, 9.314, 20.335], [3.372, 7.559, 23.427], [7.149, 0.559, 22.024], [4.62, 4.066, 21.84], [1.899, 0.559, 22.037], [1.236, 7.497, 18.289], [0.787, 2.309, 22.319], [4.024, 4.068, 17.91], [5.309, 5.844, 18.378], [1.199, 5.664, 20.115], [9.919, 9.305, 23.79], [8.623, 7.555, 23.416], [7.932, 4.074, 19.93], [7.476, 2.306, 23.838], [2.599, 0.504, 19.931], [2.788, 7.509, 19.558], [0.786, 9.308, 22.318], [10.321, 5.947, 18.4], [7.15, 4.059, 22.025], [3.577, 9.343, 19.688], [3.901, 7.288, 17.836], [9.26, 7.934, 18.514], [7.146, 7.557, 22.032], [3.372, 4.059, 23.426], [9.918, 5.806, 23.787], [8.622, 4.056, 23.414], [9.328, 3.932, 18.288], [8.851, 2.267, 20.023], [4.669, 5.81, 23.801], [0.556, 9.265, 16.231], [2.226, 5.81, 23.846], [2.592, 4.063, 19.725], [8.983, 5.813, 19.889], [6.463, 5.862, 20.272], [4.671, 9.312, 23.796], [6.032, 5.807, 22.323], [3.595, 10.29, 13.788], [10.107, 2.082, 16.485], [1.772, 5.987, 11.476], [9.325, 0.274, 18.601], [9.181, 5.913, 16.686], [9.616, 0.313, 15.127], [7.608, 7.462, 16.334], [3.918, 2.587, 11.843], [2.232, 3.606, 14.941], [3.549, 6.71, 11.745], [7.844, 9.745, 16.037], [7.728, 1.445, 14.432], [4.07, 7.055, 15.64], [5.839, 2.396, 12.69], [2.599, 2.623, 16.742], [8.693, 3.786, 16.172], [5.785, 5.95, 16.4], [6.934, 2.547, 16.606], [2.701, 8.853, 14.658]]}, "structure_after_r2SCAN": {"cell_angstrom": [10.5, 10.5, 29.0], "elements": "Si Si O O Si O Si O Si Si O O O O O O Si O O Si O O Si O O O O O Si O O O O Si O O Si Si O O Si O Si Si O O Si Si O O O O O O Si O O O O O O O Si O O Si O Si Si O O Si O O O Hf Hf O Hf Hf O Hf Hf O O O O O O Hf O O O O O O O O O Hf Hf O O O Hf Hf O O O Hf O O O O Hf O Hf O O Hf Hf O Hf Hf Hf Hf O O O O O Hf O Hf O O O O O Hf O O O Hf Mg O Mg O O Y Y Y O O O O Y O Y Y O O O", "tags": "1010111100011110001000011011000000011001111000111010100111000110000100011122122211121221221112212221211211121222212111221211212111222211212111221111111111111111111", "positions_angstrom": [[1.408, 3.661, 13.645], [3.743, 7.962, 6.189], [7.509, 8.075, 11.941], [6.683, 7.696, 8.084], [10.253, 6.226, 13.375], [1.181, 7.727, 9.576], [7.758, 9.397, 11.037], [2.667, 5.595, 9.305], [7.82, 4.75, 7.242], [2.595, 2.684, 7.519], [5.491, 1.182, 6.356], [2.662, 0.949, 12.654], [6.216, 5.734, 12.608], [2.305, 6.658, 15.618], [6.604, 9.625, 9.89], [7.615, 5.301, 8.761], [2.109, 6.927, 8.499], [10.08, 1.79, 8.355], [5.875, 6.781, 10.399], [6.416, 6.373, 8.969], [4.412, 10.348, 8.318], [3.906, 3.559, 7.838], [4.159, 0.345, 6.781], [7.635, 0.245, 11.908], [6.404, 7.725, 14.323], [9.396, 4.462, 7.079], [5.69, 0.202, 13.901], [4.63, 0.703, 10.792], [6.806, 7.455, 6.472], [1.114, 6.364, 7.367], [6.284, 1.548, 8.852], [2.072, 2.208, 8.955], [2.573, 7.153, 5.337], [4.028, 4.717, 8.959], [5.128, 5.672, 8.306], [10.668, 6.194, 11.856], [10.432, 8.826, 9.366], [6.64, 1.864, 7.287], [7.368, 5.939, 6.217], [2.188, 3.947, 12.231], [1.026, 1.036, 12.497], [10.747, 4.78, 14.075], [6.834, 1.094, 13.048], [9.496, 8.738, 6.544], [3.752, 9.564, 5.889], [1.523, 3.654, 6.845], [1.666, 8.011, 15.028], [0.763, 1.269, 9.374], [4.61, 4.432, 10.515], [0.493, 5.216, 5.149], [8.596, 6.38, 13.697], [6.892, 3.44, 7.01], [0.514, 2.281, 13.453], [9.544, 8.254, 8.106], [1.056, 6.641, 5.775], [9.282, 9.18, 10.446], [0.828, 10.166, 9.078], [0.614, 1.457, 10.954], [3.296, 7.754, 7.754], [2.926, 1.389, 6.628], [8.011, 1.134, 6.889], [0.285, 10.278, 13.102], [5.057, 5.883, 11.474], [10.473, 7.84, 5.592], [5.292, 7.533, 5.857], [9.605, 1.288, 6.861], [10.063, 10.273, 6.479], [5.482, 0.27, 9.52], [0.107, 3.94, 6.141], [7.954, 8.522, 6.002], [10.096, 2.412, 5.753], [7.171, 7.005, 13.112], [1.536, 9.401, 19.955], [6.979, 0.574, 17.974], [2.383, 3.992, 21.805], [9.103, 0.491, 23.187], [5.96, 2.44, 18.067], [5.102, 7.497, 21.612], [3.856, 0.494, 23.197], [6.517, 2.243, 22.086], [7.114, 7.354, 18.04], [0.746, 9.309, 18.082], [10.863, 2.133, 18.398], [10.354, 3.996, 21.601], [1.679, 2.228, 20.049], [10.353, 0.494, 21.605], [5.152, 2.247, 23.563], [4.898, 1.254, 16.567], [5.102, 0.497, 21.609], [1.27, 5.744, 22.087], [7.288, 4.119, 18.116], [0.381, 7.53, 14.118], [6.862, 2.281, 19.957], [10.351, 7.495, 21.602], [2.382, 7.495, 21.807], [1.99, 0.657, 17.923], [10.4, 2.246, 23.561], [7.96, 9.244, 23.611], [7.96, 5.739, 23.616], [6.724, 0.598, 15.84], [6.517, 9.244, 22.089], [1.928, 3.617, 17.924], [4.235, 5.656, 19.605], [2.71, 2.244, 23.622], [8.178, 7.441, 19.668], [8.139, 0.566, 19.556], [4.161, 2.077, 19.239], [2.711, 9.244, 23.621], [7.477, 9.262, 20.098], [3.855, 7.494, 23.198], [7.632, 0.493, 21.795], [5.102, 4.001, 21.611], [2.382, 0.494, 21.808], [1.724, 7.481, 18.093], [1.269, 2.243, 22.09], [4.583, 3.962, 17.675], [5.796, 5.728, 18.119], [1.671, 5.576, 19.861], [10.401, 9.24, 23.561], [9.106, 7.49, 23.188], [8.461, 4.045, 19.756], [7.959, 2.241, 23.61], [3.097, 0.425, 19.718], [3.295, 7.434, 19.326], [1.268, 9.243, 22.09], [10.744, 6.012, 18.252], [7.632, 3.994, 21.796], [4.079, 9.27, 19.432], [4.382, 7.178, 17.593], [9.747, 7.93, 18.399], [7.629, 7.491, 21.803], [3.855, 3.993, 23.198], [10.401, 5.741, 23.558], [9.105, 3.991, 23.186], [9.941, 3.99, 18.203], [9.351, 2.226, 19.79], [5.152, 5.744, 23.573], [0.913, 9.168, 15.989], [2.709, 5.744, 23.618], [3.082, 3.964, 19.514], [9.434, 5.821, 19.767], [6.914, 5.754, 20.024], [5.154, 9.246, 23.567], [6.515, 5.741, 22.094], [3.874, 10.072, 13.373], [10.308, 2.073, 16.368], [1.963, 5.739, 11.448], [9.826, 0.203, 18.425], [9.553, 5.932, 16.558], [9.898, 0.316, 14.997], [7.993, 7.418, 16.074], [4.07, 2.497, 11.859], [2.565, 3.367, 14.72], [3.694, 6.46, 11.992], [8.186, 9.645, 15.829], [7.965, 1.288, 14.211], [4.437, 6.925, 15.42], [6.054, 2.406, 12.566], [3.109, 2.447, 16.554], [8.884, 3.828, 16.236], [6.235, 5.824, 16.136], [7.162, 2.469, 16.292], [3.027, 8.708, 14.384]]}, "run_times": ["melt and quench of 2 cells with the learned potential PET-MAD, 64 runs (163 atoms): 2,088 to 6,359 s each on 4 vCPUs (AMD EPYC, Intel Xeon).", "r²SCAN relaxation, 127 runs (163 atoms): 118 to 863 s each on 16 vCPUs (AMD EPYC, Intel Xeon).", "HSE06 single point, 4 runs (163 atoms): 732 to 803 s each on 16 vCPUs (AMD EPYC, Intel Xeon)."]}